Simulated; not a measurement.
{"property": "how strain changes a hop's barrier", "host": "fcc Rh", "formula": "Rh", "defect": "an interstitial O", "symbol": "O_i", "method": "Plane-wave PAW DFT, in a supercell of 108 sites with 4×4×4 k-points, Methfessel–Paxton smearing of 0.2 eV and the defect's own symmetry, at 0 K and without vibrations, dispersion or spin–orbit coupling. The starts are the lowest form and the highest saddle of the lowest path for long-range travel that a search with elastic bands had found in r²SCAN, without strain and with an older build. PBEsol relaxed the atoms to 0.005 eV/Å without strain, and to 0.01 at each strain of the series. The saddle, to twice those forces, came from a minimum-mode search on 2×2×2 k-points that tested its curvature and order once but not its ends, and was mostly followed by relaxations across that mode and our own Newton steps along it. r²SCAN and RPBE each moved the atoms again, without strain. Each method has its own lattice and elastic constants, and its cutoff's middle is 510 eV in PBEsol, 570 eV in r²SCAN and 510 eV in RPBE. Each relaxed cell was searched for lower electronic states of that symmetry. A strained one starts from the unstrained structure and magnetic order, so another form may come lower under strain. Dipoles come from the stress less the perfect supercell's, averaged over the defect's own symmetry.", "known_error": "This kind missed its check against measurements. The main methods missed five measured migration volumes, all small and four of them in metals, by 93% of their mean size on average, and one in its sign. PBEsol came within 15% on average of ten activation volumes of diffusion in Cu, Ag, Au and Al, but those are mostly the vacancy's formation. Five interstitials' anisotropies at rest in bcc metals came within 4% on average, though four were measured only as one range. No compound or saddle's anisotropy was checked. The k-mesh suits the barrier and the migration volume, in which its error mostly cancels, but is coarse for each state's own relaxation volume and dipole. ", "definitions": "Strain and stress are positive in tension. The conventional cell's a lies along x and its b in the plane of x and y, and tensors are listed as xx, yy, zz, yz, xz and xy. The elastic dipole is minus the formation energy's slope in the strain, with the atoms' chemical potentials fixed. The relaxation volume is that energy's slope in the pressure, where 1 Å³ is 6.24 meV/GPa. It's the crystal's change of volume at a fixed number of sites. An atom's listed neighbours are only its nearest, and may leave out bonds that are over about a tenth longer. The barrier is the saddle's energy over the lowest form's, which needn't lie beside it, and leaves out the defect's formation. The migration dipole is the saddle's less the mean over the lowest form's orientations, and a positive migration volume means that pressure raises the barrier. Under biaxial strain the crystal is a film on the named plane with a free face, and under uniaxial stress a bar along the named direction with free sides, both by linear elasticity. Slopes are for the printed orientation under each equivalent plane or direction. The series takes at each sign the one that lowers the energy most, as if the defect could turn, and does so for the form and the saddle separately, so it gives the easiest copy of this hop, which needn't be enough for long-range travel. The barrier's slopes hold only while a strain splits the lowest form's orientations by less than kT.", "notes": [], "host_crystal": {"space_group": "Fm-3m", "a_b_c_Å": {"PBEsol": [3.78, 3.78, 3.78], "r²SCAN": [3.8, 3.8, 3.8], "RPBE": [3.853, 3.853, 3.853]}, "volume_per_atom_Å3": {"PBEsol": 13.5, "r²SCAN": 13.72, "RPBE": 14.3}, "bulk_modulus_GPa": {"PBEsol": 296, "r²SCAN": 282, "RPBE": 239}, "elastic_constants_in_PBEsol_GPa": {"C11": 473, "C12": 208, "C44": 214}}, "lowest_form": {"structure_in_PBEsol": {"point_group_within_0.04_Å": "-43m", "in_words": "One O lies between the sites, with 4 Rh at 1.89 Å.", "nearest_atoms_Å": ["O 0.00 0.00 0.00", "Rh -1.09 1.09 1.09", "Rh -1.09 -1.09 -1.09", "Rh 1.09 1.09 -1.09", "Rh 1.09 -1.09 1.09"]}, "Bader_charges_and_volumes_in_PBEsol": "O -0.82 e and 6.9 Å³", "elastic_dipole_eV": {"PBEsol": [21.1, 21.1, 21.1, 0.0, 0.0, 0.0], "r²SCAN": [20.9, 20.9, 20.9, 0.0, 0.0, 0.0], "RPBE": [18.7, 18.7, 18.7, 0.0, 0.0, 0.0]}, "relaxation_volume_Å3": {"PBEsol": 11.4, "r²SCAN": 11.8, "RPBE": 12.5}}, "saddle": {"structure_in_PBEsol": {"point_group_within_0.04_Å": "3m", "in_words": "One O lies between the sites, with 3 Rh at 1.86 Å and 4 Rh at 2.49 to 2.51 Å.", "nearest_atoms_Å": ["O 0.00 0.00 0.00", "Rh -0.57 1.68 0.57", "Rh -0.57 -0.57 -1.68", "Rh 1.68 -0.57 0.57", "Rh 1.44 1.44 -1.44", "Rh -2.42 -0.48 0.48", "Rh -0.48 -0.48 2.42", "Rh -0.48 -2.42 0.48"]}, "Bader_charges_and_volumes_in_PBEsol": "O -0.83 e and 7.0 Å³", "elastic_dipole_eV": {"PBEsol": [22.3, 22.3, 22.3, 4.0, 4.0, -4.0], "r²SCAN": [22.1, 22.1, 22.1, 3.6, 3.6, -3.6], "RPBE": [20.0, 20.0, 20.0, 3.2, 3.2, -3.2]}, "relaxation_volume_Å3": {"PBEsol": 12.0, "r²SCAN": 12.5, "RPBE": 13.4}}, "hop": {"largest_moves_between_its_ends": "O by (0.9, 0.9, -0.9) Å", "barrier_eV": {"PBEsol": 1.49, "r²SCAN": 1.55, "RPBE": 1.35}, "migration_dipole_eV": {"PBEsol": [1.1, 1.1, 1.1, 4.0, 4.0, -4.0], "r²SCAN": [1.2, 1.2, 1.2, 3.6, 3.6, -3.6], "RPBE": [1.4, 1.4, 1.4, 3.2, 3.2, -3.2]}, "migration_volume_Å3": {"PBEsol": 0.6, "r²SCAN": 0.7, "RPBE": 0.9}, "slopes_of_the_barrier": {"meV_per_%_of_biaxial_strain": {"(1 1 1), (1 -1 -1), (1 -1 1)": {"PBEsol": 24, "r²SCAN": 20, "RPBE": 11}, "(1 1 -1)": {"PBEsol": -138, "r²SCAN": -130, "RPBE": -116}}, "meV_per_%_of_strain_under_uniaxial_stress": {"[1 0 0], [0 1 0], [0 0 1]": {"PBEsol": -4, "r²SCAN": -5, "RPBE": -6}}}, "classical_rates_with_an_assumed_prefactor_of_1e13_per_s": {"at_400_°C": {"log10_of_hops_per_s": {"PBEsol": 1.8, "r²SCAN": 1.4, "RPBE": 2.9}, "factor_at_1_GPa_of_pressure": {"PBEsol": 0.94, "r²SCAN": 0.93, "RPBE": 0.91}, "range_of_the_methods_in_decades": 1.5}}}, "agreement_of_the_methods": "Each of the defect's volumes and slopes has 3 methods. Of the 5 that aren't close to zero, they agree on every sign, and their range is a median 16% of the largest size.", "series_in_PBEsol": {"hydrostatic_pressure": {"volume_change_%": [-1.5, 0.0, 1.5], "pressure_GPa": [4.63, 0.0, -4.26], "lowest_form": {"mean_distance_from_O_to_its_4_nearest_Rh_Å": [1.886, 1.894, 1.903]}, "saddle": {"mean_distance_from_O_to_its_3_nearest_Rh_Å": [1.857, 1.865, 1.873]}, "barrier_eV": [1.508, 1.491, 1.473]}, "biaxial_strain_on_(1 1 1)_unless_another_is_named": {"strain_%": [-2.0, -1.0, 0.0, 1.0, 2.0], "stress_GPa": [-14.8, -6.95, 0.0, 6.14, 11.53], "volume_change_per_unit_strain": 1.47, "lowest_form": {"mean_distance_from_O_to_its_4_nearest_Rh_Å": [1.879, 1.886, 1.894, 1.903, 1.913]}, "saddle": {"plane": ["(1 1 1)", "(1 1 1)", null, "(1 1 -1)", "(1 1 -1)"], "mean_distance_from_O_to_its_3_nearest_Rh_Å": [1.858, 1.861, 1.865, 1.884, 1.902]}, "barrier_eV": [1.379, 1.451, 1.491, 1.366, 1.261]}, "uniaxial_stress_along_[1 0 0]_unless_another_is_named": {"strain_%": [-1.0, 0.0, 1.0], "stress_GPa": [-3.49, 0.0, 3.42], "volume_change_per_unit_strain": 0.39, "lowest_form": {"mean_distance_from_O_to_its_4_nearest_Rh_Å": [1.892, 1.894, 1.897]}, "saddle": {"mean_distance_from_O_to_its_3_nearest_Rh_Å": [1.863, 1.865, 1.867]}, "barrier_eV": [1.48, 1.491, 1.474]}}, "run_times": ["PBEsol relaxation and search for lower states of the perfect supercell, in the DFT code (108 atoms): 81 s on 32 vCPUs (AMD EPYC).", "PBEsol relaxation and search for lower states, in the DFT code (109 atoms): 194 s on 32 vCPUs (AMD EPYC).", "PBEsol relaxations and searches for lower states under strain of the perfect supercell, in the DFT code, 4 runs (108 atoms): 159 to 737 s each on 32 vCPUs (AMD EPYC).", "PBEsol relaxations and searches for lower states under strain, in the DFT code, 3 runs (109 atoms): 377 to 1,225 s each on 32 vCPUs (AMD EPYC).", "PBEsol saddle search, in the DFT code (109 atoms): 399 s on 32 vCPUs (AMD EPYC).", "PBEsol saddle search and search for lower states, in the DFT code (109 atoms): 491 s on 32 vCPUs (AMD EPYC).", "PBEsol saddle searches and searches for lower states under strain, in the DFT code, 3 runs (109 atoms): 915 to 1,502 s each on 32 vCPUs (AMD EPYC).", "r²SCAN relaxation and search for lower states of the perfect supercell, in the DFT code (108 atoms): 160 s on 32 vCPUs (AMD EPYC).", "r²SCAN relaxation and search for lower states, in the DFT code (109 atoms): 632 s on 32 vCPUs (AMD EPYC).", "r²SCAN saddle search and search for lower states, in the DFT code (109 atoms): 700 s on 32 vCPUs (AMD EPYC).", "RPBE relaxation and search for lower states of the perfect supercell, in the DFT code (108 atoms): 79 s on 32 vCPUs (AMD EPYC).", "RPBE relaxation and search for lower states, in the DFT code (109 atoms): 216 s on 32 vCPUs (AMD EPYC).", "RPBE saddle search and search for lower states, in the DFT code (109 atoms): 379 s on 32 vCPUs (AMD EPYC)."]}